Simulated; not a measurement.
{"formula": "Mg2TiTa2O8", "space_group": "C2/c", "property": "relaxed structure and formation energy", "method": {"name": "r²SCAN+U (U = 1.4 eV on Ti)", "program": "dft", "known_error": "On oxides and halides with a U in our tests, it missed measured formation enthalpies by 0.03 eV per atom and volumes by 1% on average. Its competing phases and elements may have used any of our builds. Put on one zero, their energies agreed within 0.13 meV per atom in nine of ten, but about one magnetic run in fifty ended in another state."}, "notes": ["A learned potential took the relaxation's first steps, and DFT finished it. No distortion of lower symmetry was looked for, except any that an order of spins or orbitals brings, so the crystal may be unstable against one.", "The values with spin–orbit coupling rest on a further run, with no atom moved and the spins started along c. All the others leave it out.", "The hull is built from a list of measured and predicted phases of these elements, in the same method. Most of those were relaxed by a learned potential and then loosely by DFT, which in a few left the potential's cell as it was.", "The energies of the metals with a U, and of O₂, F₂ and Cl₂, each have a shift that is fitted to measured formation enthalpies.", "A label such as O1 counts that element's sites, in the structure's order.", "The formation energy is relative to hcp Mg, Ti's fitted energy, bcc Ta and O₂'s fitted energy.", "Our list of phases has no other structure of this formula, so none was compared.", "In our tests on oxides, the gap in r²SCAN with a U missed measured ones by 0.5 eV on average, and was about as often too wide as too narrow.", "r²SCAN+U can choose the wrong magnetic order, or give one to a crystal that really has none."], "caution": "Some of these results are doubtful; see the notes after them.", "structure": {"cell": {"a": 19.231, "b": 5.983, "c": 5.167, "beta": 90.61}, "sites": [["Mg", "8f", 0.2284, 0.1413, 0.253], ["Ti", "4e", 0, 0.1453, 0.25], ["Ta", "8f", 0.1182, 0.3348, 0.7513], ["O", "8f", 0.061, 0.129, 0.9006], ["O", "8f", 0.0737, 0.3925, 0.4155], ["O", "8f", 0.1878, 0.396, 0.0425], ["O", "8f", 0.192, 0.1458, 0.615]], "relaxed_in": "r²SCAN+U (U = 1.4 eV on Ti)", "before_relaxation": {"source": "a calculated one from the Alexandria database", "space_group": "C2/c", "cell": {"a": 19.114, "b": 6.011, "c": 5.208, "beta": 90.27}, "sites": [["Mg", "8f", 0.2266, 0.1437, 0.2551], ["Ti", "4e", 0, 0.1259, 0.25], ["Ta", "8f", 0.1167, 0.3439, 0.7472], ["O", "8f", 0.0587, 0.1326, 0.9105], ["O", "8f", 0.0705, 0.3796, 0.4081], ["O", "8f", 0.1859, 0.4004, 0.046], ["O", "8f", 0.1912, 0.1454, 0.6192]]}}, "values": {"formation_energy_eV_per_atom": -3.099, "energy_above_hull_meV_per_atom": 56, "band_gap_eV": 0.94, "gap_is_direct": false, "least_direct_gap_eV": 0.98, "density_g_per_cm3": 6.55, "volume_Å3_per_atom": 11.43, "magnetic_order": "antiferromagnetic", "kind_of_order_is_decided_in_this_method": true, "net_moment_μB_per_formula_unit": 0.0, "formation_energy_with_spin_orbit_eV_per_atom": -3.097, "band_gap_with_spin_orbit_eV": 0.92, "dimensions_of_bonding": 3, "is_polar": false, "nearest_neighbours_Å": {"Ta–O": 1.83, "Mg–O": 1.98, "Ti–O": 2.16}, "neighbours": {"Mg": "6 O at 1.98 to 2.41 Å [MgO₆ octahedron, uneven bonds, angles 75 to 111°]", "Ti": "6 O (2 at 2.16, 2 at 2.17 and 2 at 2.21 Å) [TiO₆ octahedron, angles 81 to 96°]", "Ta": "6 O (5 at 1.83 to 2.04 and 1 at 2.36 Å) [TaO₆ octahedron, uneven bonds, angles 74 to 103°]", "O1": "1 Ta at 1.83 Å and 2 Ti at 2.16 and 2.17 Å", "O2": "2 Ta at 1.96 and 2.03 Å and 1 Ti at 2.21 Å", "O3": "3 Mg (1 at 2.02, 1 at 2.24 and 1 at 2.41 Å) and 2 Ta at 2.04 and 2.36 Å", "O4": "1 Ta at 1.95 Å and 3 Mg (1 at 1.98, 1 at 2.00 and 1 at 2.10 Å)"}, "shortest_distances_of_other_pairs_Å": {"Mg–Ta": 2.95, "Mg–Mg": 2.98, "Ti–Ti": 3.11, "Ta–Ta": 3.25, "Ti–Ta": 3.61}, "lowest_mixture_of_other_formulas": [{"formula": "Mg4Ta2O9", "space_group": "P-3c1", "share_of_atoms": 0.554, "formation_energy_eV_per_atom": -3.187, "structure_is_from": "the Materials Project"}, {"formula": "TiTaO4", "space_group": "I4_1md", "share_of_atoms": 0.388, "formation_energy_eV_per_atom": -3.238, "structure_is_from": "the Materials Project"}, {"formula": "MgTi2O4", "space_group": "P4_1", "share_of_atoms": 0.043, "formation_energy_eV_per_atom": -3.13, "structure_is_from": "the Materials Project"}, {"formula": "Ta", "space_group": "P-42_1m", "share_of_atoms": 0.015, "formation_energy_eV_per_atom": -0.01, "lies_below_the_elements_reference": true, "structure_is_from": "the Materials Project"}], "energy_above_that_mixture_meV_per_atom": 56}, "notes_on_the_results": {"notes": ["Through its 6 O, Mg shares a face with 1 Ta, edges with 6 Mg, and corners with 6 Ta. Through its 6 O, Ti shares edges with 2 Ti, and corners with 8 Ta. Through its 6 O, Ta shares a face with 1 Mg, edges with 2 Ta, and corners with 6 Mg and 4 Ti.", "Occupations of the d shells' natural orbitals, out of 1 for each spin, with U = 1.4 eV on Ti: Ti, majority 0.93 × 2, 0.13 × 2, 0.05 and minority 0.12 × 2, 0.06, 0.05, 0.04.", "The electrons with a U may settle in several states, and this is the lowest that a search found in this cell.", "The band gap is indirect, from Γ to a point near k = (0.04, 0.19, 0.48). The least direct gap lies at a point near k = (0.32, 0, 0.4). Here k is in the reciprocal axes of the conventional cell."]}, "run_times": {"relaxation_and_ground_state": ["The learned potential PET-MAD, first guess at the structure, which DFT may not use (26 atoms): 17 s on 4 vCPUs (AMD EPYC).", "r²SCAN+U single point, 17 runs (spin-polarised): from 9 s (26 atoms, 36 k-points) to 80 s (26 atoms, 128 k-points) on 16 vCPUs (AMD EPYC), summing to 9.3 min.", "r²SCAN+U single point, 3 runs (26 atoms, light settings): from 19 s (64 k-points) to 54 s (25 k-points, spin-polarised) on 4 vCPUs (AMD EPYC), summing to 99 s.", "r²SCAN+U search for the lowest filling of the orbitals, 2 runs (26 atoms, spin-polarised, light settings): 27 s (9 k-points) and 2.6 min (15 k-points) on 4 vCPUs (AMD EPYC).", "r²SCAN+U relaxation, 2 runs (26 atoms, spin-polarised): 61 s (75 k-points, 10 steps) and 71 s (64 k-points, 6 steps) on 16 vCPUs (AMD EPYC).", "r²SCAN+U single point with band energies, 4 runs (26 atoms, spin-polarised): from 23 s (48 k-points, bands at 14 k-points) to 72 s (128 k-points, bands at 139 k-points) on 16 vCPUs (AMD EPYC), summing to 2.8 min.", "r²SCAN+U+SOC single point with band energies (26 atoms, 48 k-points, bands at 14 k-points): 61 s on 16 vCPUs (AMD EPYC).", "Together these used 4.4 vCPU-hours."]}}